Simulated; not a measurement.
{"formula": "Bi", "space_group": "Im-3m", "property": "plasma frequency and Fermi velocity", "method": {"name": "r²SCAN+rVV10", "program": "The DFT code and BoltzTraP2 26.3.1", "known_error": "In our tests on 28 metals, its plasma frequencies missed the measured ones by 13% in the median and were mostly too high, most of all in the magnets Fe and FeSn, at 1.7 and 2.6 times the measured."}, "notes": ["BoltzTraP2 interpolated the bands from 220 irreducible k-points. The sums over the Fermi surface are at 300 K, without spin–orbit coupling. The plasma frequency is Drude's, unscreened. All electrons are taken to have one mean free path λ, which isn't calculated. Correlations that make electrons heavier are left out."], "caution": "The crystal's structure or ground state is in some doubt; see the notes after the results.", "values": {"plasma_frequency_eV": 10.57, "rms_fermi_velocity_1e5_m_per_s": 14.5, "resistivity_times_mean_free_path_1e-16_ohm_m2": 6.44}, "structure": {"cell": {"a": 3.939}, "sites": [["Bi", "2a", 0, 0, 0]], "relaxed_in": "r²SCAN+rVV10", "starting_structure": "a calculated one from the Materials Project"}, "ground_state": {"method": "r²SCAN+rVV10", "program": "dft", "energy_above_hull_meV_per_atom": 187, "magnetic_order": "none"}, "notes_on_the_results": {"notes": ["The remaining notes are on the crystal's structure and ground state.", "Another structure of this formula, a measured one (COD 9009658) in space group R-3m, lies 187 meV per atom below the crystal."]}, "run_times": {"this_property": ["r²SCAN+rVV10 single point with band energies, 3 runs (1 atom, 12×12×12 k-mesh): from 6 s (bands at 104 k-points) to 7 s (bands at 320 k-points) on 4 vCPUs (AMD EPYC), summing to 19 s.", "BoltzTraP2, band interpolation and Boltzmann transport, 2 runs (1 atom, 3 bands): 7 s (104 irreducible k-points) and 7 s (220 irreducible k-points) on 4 vCPUs (AMD EPYC).", "Together these used 2.2 vCPU-minutes."]}}